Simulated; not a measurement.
{"formula": "La2Pd3Al4Si", "space_group": "P-4m2", "property": "electric field gradients and quadrupole couplings", "method": {"name": "r²SCAN", "program": "our DFT code", "known_error": "In our tests on 74 crystals, 83 quadrupole couplings of various elements lay typically 10% from the measured ones, and within 25% four times in five, though small ones can be far off."}, "notes": ["The gradients are for atoms at rest. Vzz is the tensor's principal value of largest size. A coupling is the size of eQVzz/h, for the isotope's tabulated quadrupole moment Q (Stone, IAEA, INDC(NDS)-0833, 2021). A site's number counts its element's sites in the structure's order."], "caution": "Some of these results are doubtful; see the notes after them.", "structure": {"cell": {"a": 4.359, "c": 10.337}, "sites": [["La", "2g", 0, 0.5, 0.2467], ["Pd", "1a", 0, 0, 0], ["Pd", "2g", 0, 0.5, 0.6269], ["Al", "1c", 0.5, 0.5, 0.5], ["Al", "1d", 0, 0, 0.5], ["Al", "2g", 0, 0.5, 0.8673], ["Si", "1b", 0.5, 0.5, 0]], "relaxed_in": "r²SCAN", "starting_structure": "a calculated one from the Alexandria database"}, "values": {"sites": {"La": {"Vzz_1e21_V_per_m2": 6.82, "asymmetry": 0.84, "isotope": "139La", "quadrupole_coupling_size_MHz": 34.0, "highest_NQR_line_MHz": 6.73}, "Pd1": {"Vzz_1e21_V_per_m2": -3.86, "asymmetry": 0.0, "isotope": "105Pd", "quadrupole_coupling_size_MHz": 61.5, "highest_NQR_line_MHz": 18.5}, "Pd2": {"Vzz_1e21_V_per_m2": -0.7, "asymmetry": 0.26, "isotope": "105Pd", "quadrupole_coupling_size_MHz": 11.2, "highest_NQR_line_MHz": 3.31}, "Al1": {"Vzz_1e21_V_per_m2": -0.33, "asymmetry": 0.0, "Vzz_axis": "along c", "isotope": "27Al", "quadrupole_coupling_size_MHz": 1.16, "highest_NQR_line_MHz": 0.349}, "Al2": {"Vzz_1e21_V_per_m2": 0.23, "asymmetry": 0.0, "Vzz_axis": "along c", "isotope": "27Al", "quadrupole_coupling_size_MHz": 0.824, "highest_NQR_line_MHz": 0.247}, "Al3": {"Vzz_1e21_V_per_m2": 1.28, "asymmetry": 0.05, "Vzz_axis": "at right angles to c", "isotope": "27Al", "quadrupole_coupling_size_MHz": 4.55, "highest_NQR_line_MHz": 1.36}, "Si": {"Vzz_1e21_V_per_m2": -4.24, "asymmetry": 0.0}}}, "ground_state": {"method": "r²SCAN", "program": "our DFT code", "energy_above_hull_meV_per_atom": 91, "magnetic_order": "none"}, "notes_on_the_results": {"notes": ["At Al2, a coarser mesh of k-points changes the gradient by 6%.", "By Löwdin's projections, Al1's p orbital along the axis of Vzz holds 0.78 electrons, and the two across it 0.73 each on average; Al2's p orbital along the axis of Vzz holds 0.74 electrons, and the two across it 0.74 each on average; Al3's p orbital along the axis of Vzz holds 0.66 electrons, and the two across it 0.78 each on average. These counts move charge from anions to cations, so they compare only between sites with like neighbours, and to about 0.03 electron. In our tests an imbalance of under 0.2 electron followed the gradient poorly.", "The gradient at Pd1 and Pd2 is what is left of large parts that cancel. In our repeats of gradients over 0.3 × 10²¹ V/m² that passed our other checks, our DFT code's and VASP's sizes differed by over a quarter at 3 of 36 sites of Pd and 12 of 55 of Pt.", "At La, Pd1, Pd2 and Si, a coarser mesh of k-points may change the gradient by up to a quarter, or by 0.04 × 10²¹ V/m² where it is small.", "Where the asymmetry is near 1, Vzz's sign and axis say little."]}, "run_times": {"this_property": ["Our DFT code, r²SCAN single point with electric field gradients, 2 runs (10 atoms): 7 s (968 k-points) and 11 s (2,028 k-points) on 16 vCPUs (AMD EPYC).", "Our DFT code, r²SCAN single point (10 atoms, 432 k-points): 41 s on 4 vCPUs (Intel Xeon).", "Together these used 7.5 vCPU-minutes."]}}